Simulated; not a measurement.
{"defect": "a vacancy of O", "place": "2.6 Å into the amorphous SiO₂ from interface 1, 4H-SiC(11-20) under nitrided SiO₂", "stack": "nitrided SiO₂ on 4H-SiC(11-20)", "series": ["the O vacancy in a stack of nitrided SiO₂ on 4H-SiC(11-20), by its depth at interface 1, 4H-SiC(11-20) under nitrided SiO₂"], "model": "The clean cell has 251 atoms and is 10.7 × 10.1 Å in the plane. It repeats 15 Å of 4H-SiC and 12 Å of amorphous SiO₂, with no vacuum. In the plane the 4H-SiC has r²SCAN's lattice constant (a = 3.078 Å). The film is one small, fully bonded network of about 2.3 g/cm³, which stands in for the glass. Each face has seven Si–O and one C–Si bonds to the film, with six threefold N atoms in place of C. The cell is one of 48 networks that were annealed by switching bonds under a model of springs, with four H atoms on chosen sorts of site. The learned potential PET-MAD relaxed the lowest, and r²SCAN chose among eight for a low energy, a clean gap, a small field in the channel and a usual density. The cell was aged until 47 anneals and pushes with PET-MAD proposed nothing that r²SCAN put 0.01 eV lower. r²SCAN then relaxed its atoms and its period. A real interface has many local structures, and this is only one.", "method": "Plane-wave PAW DFT in our DFT code, with waves that fade out about a cutoff of 510 eV and end at 561, the one k-point (¼, ¼, ¼) and 0.01 eV of Gaussian smearing. The meta-GGA r²SCAN and the screened hybrid HSE06 each relaxed all the atoms, at a fixed lattice. The learned potential PET-MAD, which knows no charge, relaxed 48 starts near this site and proposed 14 forms. Rough neutral single points, and then the relaxed states' orbitals, suggested which charges could be stable with the Fermi level between about -1.6 and 4.7 eV on HSE06's scale below. No charge past ±4 was tried, nor past ±2 in a cell that differs from the clean one only by an O atom or an added H. r²SCAN relaxed the likeliest forms, and some that were built by rule, with the charge +2, +1 or 0. In each charge that it held, it also relaxed any new form among the lowest two that another learned potential found from those forms and 32 or more distortions. That search had two rounds, whose starts and forms are counted together, repeats included. The second had more and other distortions, and handed up to twice as many forms to r²SCAN. HSE06 relaxed the lowest of them and further starts, with the charge +2, +1 or 0. Each charge's lowest state was then solved again, in every functional, with a free spin and a search for lower electronic states. A charge counts only if it stays at the defect. Its periodic images are removed by this study's own solution of Komsa and Pasquarello's model, with a Gaussian charge and a fitted dipole between layers of calculated permittivity, lined up at the far atoms. As a check, HSE06 relaxed each state again in a cell of twice the area, without that search. A layer's band edges are calculated apart, in the same functional on a k-mesh, and lined up by the potential at its inner atoms. They are the bulk material's, and lack a thin layer's confinement, though a monolayer's are those of the lone sheet. A crystal's have r²SCAN's shift from spin–orbit coupling, which nothing else has, and a glass's lie in the tails of its bands. No energy has vibrations or temperature.", "known_errors": "Against 10 measured levels of dangling bonds at Si and SiC under SiO₂, HSE06 was 0.58 eV off on average (28% of the gap). That failed our check, as it did no better between like cases than predicting no change. On Si its +1/0 levels were on average 0.31 eV too low (28%), and its 0/−1 levels 0.13 eV too high (12%). On SiC those of a C adatom over a second-layer C, which may not be the measured centre, were 2.01 eV too high (62%). On the hollow site, which was tried afterwards, its +1/0 level was 0.43 eV too low (13%), and its 0/−1 level 0.92 eV too high (28%). Against 46 measured levels of main-group defects in bulk crystals, placed in the middle of such stacks' channels, HSE06 gave a value for 43, and was 0.13 eV off on average (7% of the gap). That missed our marks, but beat predicting no change between like cases. Against 24 measured levels of transition metals placed likewise, HSE06 was 0.18 eV off on average (13% of the gap). That passed our check. Against 9 measured levels in insulators, which are less surely assigned, HSE06 gave a value for 7, and was 0.54 eV off on average (8% of the insulator's calculated gap), mostly too low. That missed our marks, but beat predicting no change between like cases. Against 36 measured valence offsets at insulators, HSE06 was 0.73 eV off on average (36% of their size), mostly too low. That missed our marks, but beat predicting no change between like cases. HSE06's isotropic hyperfine couplings were a median of 22% from 9 measured ones. That missed our marks, but beat predicting no change between like cases. A 4×4 k-mesh moved r²SCAN's formation energies of seven defects by up to 0.03 eV (about 1%) in a stack on Si that is 12 Å wide, and a Si vacancy's by 0.18 eV (about 5%) in one of 11 Å. The search for forms had one round unless the method says two, and it can miss a lower one, above all in a glass. After one round, a harder search put some charge over 0.1 eV lower in r²SCAN in 18 of 70 random defects, by 0.55 eV on average (19% of those formation energies) and up to 1.3. After two, a third round did so in 8 of 50 others, by 0.47 eV on average (23% of those formation energies) and up to 1.0. A state with fewer than two unpaired electrons had our DFT code's light search for lower electronic states, and its standard one lowered none of 180 such states. In 139 defects, VASP's r²SCAN levels on the same structures differed by 0.02 eV on average (0.8% of the first layer's HSE06 gap).", "notes": ["In HSE06's charge +2 the defect's rebonding has left Si155 short of a bond, about 5 Å away and 0.7 Å into the 4H-SiC from interface 1, 4H-SiC(11-20) under nitrided SiO₂. A carrier on such an atom counts as staying at the defect, but the place given and the model of the images don't follow it there. ", "In HSE06's charge +2 the atoms that have moved or rebonded reach nearly or right across the cell, so that form may need its own periodic images. ", "In a cell of twice the area, charge +1 didn't stay at the defect or gave no result, so it may be bound only by the small cell.", "The defect may have further levels in its own layer's wider gap, since a charge whose orbital lies in the bands of 4H-SiC can't be kept on it here.", "At a level outside the gap of 4H-SiC, one of the two charges would in time give its carrier to those bands. It stays at the defect here, since this thin cell's gap is wider or its own atoms hold it."], "conventions": "Edges, levels and orbitals count from each functional's own valence edge of 4H-SiC, where that layer comes nearest to the defect. A formation energy has the Fermi level there, and exchanges atoms with O₂ molecules. Atoms keep their numbers in the clean stack. The near atoms' places count from the defect's centre, with z across the layers. Each is at its periodic image nearest that, so a bond may cross the cell's edge. An IAO charge is an atom's charge in our DFT code's intrinsic atomic orbitals. A distortion includes any shift of whole layers against each other, which so small a cell can exaggerate.", "the_site_in_the_clean_stack_in_HSE06": {"atoms": [{"atom": "O200", "bonds_angstrom": ["Si 1.610", "Si 1.617"], "bond_angles_degrees": [119.1], "iao_charge": -0.92}], "distances_between_its_neighbours_angstrom": [2.78]}, "band_edges_eV": {"HSE06": {"4H-SiC": {"valence": 0.0, "conduction": 3.13}, "amorphous SiO₂": {"valence": -2.55, "conduction": 4.92}}, "HISS": {"4H-SiC": {"valence": 0.0, "conduction": 3.67}, "amorphous SiO₂": {"valence": -2.93, "conduction": 5.61}}, "TASK": {"4H-SiC": {"valence": 0.0, "conduction": 2.96}, "amorphous SiO₂": {"valence": -2.38, "conduction": 6.12}}, "r²SCAN": {"4H-SiC": {"valence": 0.0, "conduction": 2.6}, "amorphous SiO₂": {"valence": -2.13, "conduction": 4.23}}, "G₀W₀ from HSE06, in the bulk crystal, on HSE06's scale, with no like correction to the defect's levels": {"known_error": "G₀W₀'s edges aren't shown to be better than the hybrids'. It has no vertex terms or vibrations, its gap of Si is 1.41 eV, or 26% over the 1.12 measured at room temperature, and a start from r²SCAN made seven crystals' gaps 6 to 15% narrower.", "4H-SiC": {"valence": -0.68, "conduction": 3.01}}}, "lowest held charges as the Fermi level rises through the gap of 4H-SiC": {"HSE06": ["0"], "HISS": ["0"], "TASK": ["0"], "r²SCAN": ["0"]}, "charge_transition_levels": [{"charges": "+2/+1", "eV": {"HSE06": 0.91, "HISS": 1.12, "TASK": 0.72, "r²SCAN": 0.47}, "against 4H-SiC": {"in the gap": ["HSE06", "HISS", "TASK", "r²SCAN"]}, "in_HSE06": {"both_charges_can_be_the_lowest": false, "note": "The two charges differ in their bonds, so the distortion and any relaxation energy include that rebonding, which may have a barrier.", "from the edges of 4H-SiC, eV": {"over_valence": 0.91, "under_conduction": 2.23}, "from the edges of amorphous SiO₂, eV": {"over_valence": 3.46, "under_conduction": 4.02}}}, {"charges": "+2/0", "eV": {"HSE06": -0.22, "HISS": -0.01, "TASK": -0.65, "r²SCAN": -0.6}, "against 4H-SiC": {"under the valence edge": ["HSE06", "HISS", "TASK", "r²SCAN"]}, "in_HSE06": {"both_charges_can_be_the_lowest": true, "mass_weighted_distortion_angstrom_root_u": 18.5, "that without the shift of the whole 4H-SiC against the rest": 16.8, "note": "The two charges differ in their bonds, so the distortion and any relaxation energy include that rebonding, which may have a barrier.", "from the edges of 4H-SiC, eV": {"over_valence": -0.22, "under_conduction": 3.36}, "from the edges of amorphous SiO₂, eV": {"over_valence": 2.32, "under_conduction": 5.15}}}, {"charges": "+1/0", "eV": {"HSE06": -1.36, "HISS": -1.14, "TASK": -2.02, "r²SCAN": -1.67}, "against 4H-SiC": {"under the valence edge": ["HSE06", "HISS", "TASK", "r²SCAN"]}, "in_HSE06": {"both_charges_can_be_the_lowest": false, "note": "The two charges differ in their bonds, so the distortion and any relaxation energy include that rebonding, which may have a barrier.", "from the edges of 4H-SiC, eV": {"over_valence": -1.36, "under_conduction": 4.49}, "from the edges of amorphous SiO₂, eV": {"over_valence": 1.19, "under_conduction": 6.28}}}], "U = E(q+1) + E(q−1) − 2E(q), in eV, by q": {"+1": {"HSE06": -2.26, "HISS": -2.26, "TASK": -2.75, "r²SCAN": -2.14}}, "charge_states": [{"charge": "+2", "formation_energy_eV": {"HSE06": 5.69, "HISS": 5.65, "r²SCAN": 6.61}, "in_HSE06": {"net_spin_moment_mu_B": 0, "atoms": [{"atom": "Si169", "bonds_angstrom": {"O243": 1.584, "O220": 1.588, "N156": 1.825, "O251": 1.948}, "bond_angles_degrees": [89.9, 100.8, 106.0, 115.3, 117.9, 126.6], "iao_charge": 1.69, "iao_charge_in_the_clean_stack": 1.83}, {"atom": "Si171", "bonds_angstrom": {"O222": 1.581, "O205": 1.595, "O195": 1.637, "O251": 1.87}, "bond_angles_degrees": [99.9, 102.4, 103.1, 107.9, 116.4, 128.0], "iao_charge": 1.84, "iao_charge_in_the_clean_stack": 1.83}, {"atom": "Si155", "bonds_angstrom": {"O198": 1.573, "C142": 1.808, "C154": 1.812}, "bond_angles_degrees": [111.5, 111.8, 118.4], "iao_charge": 1.39, "iao_charge_in_the_clean_stack": 1.39}, {"atom": "N156", "bonds_angstrom": {"Si149": 1.793, "Si169": 1.825, "Si137": 1.868}, "bond_angles_degrees": [98.3, 114.8, 118.8], "iao_charge": -1.01, "iao_charge_in_the_clean_stack": -1.08}], "distances_across_the_defect_angstrom": {"Si169–Si171": 3.41}, "new_bonds_angstrom": {"N156–Si169": 1.82, "Si171–O251": 1.87}, "broken_bonds_angstrom": {"Si155–N156": 2.62}, "largest_move_of_a_host_atom_angstrom": {"within 5 Å": 1.84, "beyond": 0.63}, "included_correction_for_periodic_images_eV": 0.31, "near_atoms_angstrom": {"O195": [-0.16, 1.03, -0.18], "Si171": [-1.41, 0.04, -0.51], "O251": [-1.39, -1.83, -0.66], "O205": [-2.5, 0.21, 0.64], "Si188": [0.36, 2.58, -0.4], "O243": [0.73, -1.6, -1.99], "O222": [-1.84, 0.51, -1.96], "O212": [2.16, 1.35, 1.96], "O224": [1.91, 2.76, -0.1], "Si169": [-0.14, -2.9, -1.7], "O211": [-1.74, 2.2, 2.17], "O198": [0.23, 3.04, -1.95], "O238": [2.7, -1.19, 2.1], "Si165": [-3.04, 1.54, 1.48], "Si151": [1.48, -1.09, -3.37], "N152": [1.5, 0.64, -3.49], "Si187": [2.59, 0.19, 2.99], "O220": [0.38, -3.91, -0.59], "Si155": [-0.49, 3.55, -3.25], "C154": [-2.25, 3.12, -3.25], "N156": [-0.53, -3.92, -3.16], "Si149": [-2.28, -3.53, -3.29], "C142": [0.48, 3.19, -4.74], "Si137": [0.45, -3.65, -4.73]}}, "higher_forms_without_the_electronic_search": {"r²SCAN": [{"eV_higher": 0.07, "net_spin_moment_mu_B": 0, "new_bonds_angstrom": {"N156–Si169": 1.93}}, {"eV_higher": 1.3, "net_spin_moment_mu_B": 0, "new_bonds_angstrom": {"Si171–O247": 1.85}}]}}, {"charge": "+1", "formation_energy_eV": {"HSE06": 6.6, "HISS": 6.76, "r²SCAN": 7.08}, "in_HSE06": {"net_spin_moment_mu_B": 1, "atoms": [{"atom": "Si169", "bonds_angstrom": {"O243": 1.588, "O220": 1.598, "O251": 1.627, "N156": 1.92}, "bond_angles_degrees": [103.7, 105.7, 109.5, 110.3, 112.7, 114.6], "iao_charge": 1.72, "iao_charge_in_the_clean_stack": 1.83}, {"atom": "Si171", "bonds_angstrom": {"O195": 1.623, "O205": 1.625, "O222": 1.627}, "bond_angles_degrees": [103.8, 108.2, 113.2], "iao_charge": 1.41, "iao_charge_in_the_clean_stack": 1.83}], "distances_across_the_defect_angstrom": {"Si169–Si171": 3.77}, "new_bonds_angstrom": {"N156–Si169": 1.92}, "largest_move_of_a_host_atom_angstrom": {"within 5 Å": 2.0, "beyond": 0.39}, "hirshfeld_spins": {"Si171": 0.66}, "hyperfine_couplings_MHz": [{"atom": "Si171", "isotope": "Si-29", "isotropic": -1415.0, "principal_values": [-1539.1, -1353.1, -1352.6]}, {"atom": "O195", "isotope": "O-17", "isotropic": -116.8, "principal_values": [-131.7, -110.0, -108.8]}, {"atom": "O205", "isotope": "O-17", "isotropic": -112.6, "principal_values": [-128.8, -105.1, -103.8]}, {"atom": "O222", "isotope": "O-17", "isotropic": -84.9, "principal_values": [-98.0, -78.8, -77.8]}], "localised_orbitals": [{"eV": 0.27, "spin": "up", "filling": 1.0, "share_on_the_near_atoms": 0.95, "largest_shares": {"Si171": 0.6}}], "included_correction_for_periodic_images_eV": 0.01, "near_atoms_angstrom": {"Si171": [-1.14, 0.26, -0.45], "O195": [0.08, 1.31, -0.29], "O205": [-2.31, 0.48, 0.66], "O222": [-1.76, 0.59, -1.91], "O243": [0.76, -1.87, -2.04], "Si188": [0.61, 2.8, -0.48], "O251": [-1.45, -2.52, -0.99], "O212": [2.17, 1.48, 1.94], "Si169": [-0.1, -3.15, -1.66], "O238": [2.75, -1.09, 2.08], "O224": [2.19, 2.9, -0.25], "Si165": [-2.97, 1.71, 1.48], "O211": [-1.76, 2.45, 2.24], "N152": [1.49, 0.56, -3.47], "Si151": [1.46, -1.19, -3.36], "Si187": [2.62, 0.3, 2.94], "O220": [0.55, -4.08, -0.55], "N156": [-0.56, -4.21, -3.2]}}, "higher_forms_without_the_electronic_search": {"r²SCAN": [{"eV_higher": 0.21, "net_spin_moment_mu_B": 1, "new_bonds_angstrom": {"Si171–O251": 1.83}}, {"eV_higher": 0.66, "net_spin_moment_mu_B": 1, "new_bonds_angstrom": {"Si171–O247": 1.94}}, {"eV_higher": 0.83, "net_spin_moment_mu_B": 1, "new_bonds_angstrom": {"N156–Si169": 1.74, "Si171–O251": 1.85}, "broken_bonds_angstrom": {"Si155–N156": 2.89}}]}}, {"charge": "0", "formation_energy_eV": {"HSE06": 5.25, "HISS": 5.62, "r²SCAN": 5.42}, "in_HSE06": {"net_spin_moment_mu_B": 0, "atoms": [{"atom": "Si169", "bonds_angstrom": {"O243": 1.612, "O251": 1.634, "O220": 1.635, "Si171": 2.333}, "bond_angles_degrees": [87.6, 104.2, 104.3, 109.4, 113.0, 136.1], "iao_charge": 1.38, "iao_charge_in_the_clean_stack": 1.83}, {"atom": "Si171", "bonds_angstrom": {"O222": 1.625, "O195": 1.625, "O205": 1.627, "Si169": 2.333}, "bond_angles_degrees": [92.9, 105.1, 105.5, 108.6, 110.9, 132.7], "iao_charge": 1.4, "iao_charge_in_the_clean_stack": 1.83}], "distances_across_the_defect_angstrom": {"Si169–Si171": 2.33}, "new_bonds_angstrom": {"Si169–Si171": 2.33}, "largest_move_of_a_host_atom_angstrom": {"within 5 Å": 0.53, "beyond": 0.13}, "included_correction_for_periodic_images_eV": 0.0, "near_atoms_angstrom": {"Si171": [-1.07, 0.76, -0.35], "Si169": [-0.24, -1.41, -0.57], "O195": [-0.36, 2.19, -0.05], "O205": [-2.28, 0.65, 0.74], "O243": [0.61, -1.52, -1.94], "O220": [0.44, -2.52, 0.42], "O222": [-1.66, 0.77, -1.86], "O251": [-1.79, -1.92, -0.73], "O212": [2.09, 1.47, 1.95], "Si188": [0.6, 3.37, -0.58], "O224": [2.1, 2.94, -0.22], "O238": [2.77, -1.06, 2.1], "Si151": [1.39, -1.18, -3.3], "Si165": [-3.02, 1.85, 1.52], "N152": [1.49, 0.58, -3.52], "Si187": [2.61, 0.32, 2.95], "O211": [-1.87, 2.73, 2.24]}}, "change of HSE06's formation energy in a cell of twice the area, eV": -0.09, "higher_forms_without_the_electronic_search": {"r²SCAN": [{"eV_higher": 4.34, "net_spin_moment_mu_B": 0, "new_bonds_angstrom": {"N156–Si169": 1.95}}]}}], "to_add_to_HSE06's_formation_energies_eV": {"with O from amorphous SiO₂ that is in equilibrium with the element Si": -4.29}, "agreement_of_the_functionals": {"formation_energies_of_one_sign": "3 of 3"}, "run_times": ["r²SCAN relaxation in our DFT code, 18 runs (250 to 251 atoms): 35 to 589 s each on 16 vCPUs (AMD EPYC, Intel Xeon, Intel Xeon Platinum 8488C).", "search of the defect's forms with the learned potential PET-MAD, 2 runs (250 atoms): 335 to 388 s each on 16 vCPUs (AMD EPYC).", "r²SCAN single point with a search for lower states in our DFT code, 6 runs (250 to 251 atoms): 76 to 242 s each on 16 vCPUs (AMD EPYC, Intel Xeon).", "r²SCAN rough single points on the proposed forms in our DFT code, 2 runs (250 atoms): 44 to 68 s each on 16 vCPUs (AMD EPYC).", "relaxations with a learned potential, and not DFT, 6 runs (250 atoms): 5 to 17 s each on one shared H100.", "HSE06 relaxation in our DFT code, 5 runs (250 to 251 atoms): 246 to 551 s each on 16 vCPUs (AMD EPYC, Intel Xeon).", "HSE06 single point with a search for lower states in our DFT code (251 atoms): 25 s on one H200.", "HSE06 single point with a search for lower states in our DFT code, 3 runs (250 atoms): 1,126 to 1,357 s each on 16 vCPUs (Intel Xeon).", "HISS single point with a search for lower states in our DFT code, 3 runs (250 atoms): 41 to 44 s each on one H100.", "HISS single point with a search for lower states in our DFT code (251 atoms): 45 s on one H200.", "TASK single point with a search for lower states in our DFT code, 3 runs (250 atoms): 10 to 12 s each on one H100.", "TASK single point with a search for lower states in our DFT code (251 atoms): 71 s on 16 vCPUs (AMD EPYC).", "HSE06 single point with a search for lower states in our DFT code (250 atoms): 55 s on one H100.", "r²SCAN relaxation in our DFT code (251 atoms): 11 s on one H100.", "HSE06 relaxation in our DFT code (502 atoms): 31 s on one H200.", "HSE06 relaxation in our DFT code, 3 runs (501 atoms): 26 to 104 s each on one H100."]}